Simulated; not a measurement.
{"formula": "Rb3LiHg2F9", "space_group": "P-3m1", "property": "Bader charges", "method": {"name": "r²SCAN, with Bader's analysis of the density", "program": "our DFT code", "known_error": "In our tests on over 100 crystals, our DFT code's and VASP's mean charges of an element differed by 0.01 e in the median, and by about 0.3 e at most, in perchlorates, where our DFT code's match a calculation with all the electrons."}, "notes": ["Sites are numbered by element in the order of the structure's list, and are given only where an element's atoms differ by 0.05 e or more.", "A Bader charge is not an oxidation state: in a salt it's usually smaller, and in an alloy it also counts how the atoms share the space.", "Our own script averages the atoms' charges, and gives any maximum of the density on a bond between two like atoms of a non-metal or metalloid to those atoms.", "Electrons between the atoms, as in an electride, count as an atom's unless the density has a maximum there.", "The values leave out spin–orbit coupling.", "The remaining notes are on the crystal's structure and ground state.", "Without a U, r²SCAN can turn an insulating oxide or halide with moments into a metal.", "r²SCAN can give a metal moments that are too large, or that the real one lacks, and can choose the wrong order."], "caution": "The crystal's structure or ground state is in some doubt; see the notes after the results.", "structure": {"cell": {"a": 6.099, "c": 7.522}, "sites": [["Rb", "1a", 0, 0, 0], ["Rb", "2d", "1/3", "2/3", 0.3452], ["Li", "1b", 0, 0, 0.5], ["Hg", "2d", "1/3", "2/3", 0.8156], ["F", "3e", 0.5, 0, 0], ["F", "6i", 0.1582, 0.8418, 0.6605]], "relaxed_in": "r²SCAN", "starting_structure": "a calculated one from the Alexandria database"}, "values": {"mean_charges_e": {"Rb": 0.91, "Li": 0.93, "Hg": 1.42, "F": -0.72}, "charges_of_unlike_sites_e": {"F1": -0.69, "F2": -0.74}, "mean_basin_volumes_Å3": {"Rb": 24.4, "Li": 3.1, "Hg": 16.0, "F": 14.9}}, "ground_state": {"method": "r²SCAN", "program": "our DFT code", "energy_above_hull_meV_per_atom": 0, "magnetic_order": "ferromagnetic", "kind_of_order_is_decided_in_this_method": false}, "notes_on_the_results": {"notes": ["The remaining notes are on the crystal's structure and ground state.", "The magnetic order is undecided, since the lowest states are too close to rank with confidence.", "The Hg ions lie on a symmetry axis and, by a rough count from the net moment, may have their d level partly filled, and no run started from a Jahn–Teller distortion that alternates from ion to ion. So r²SCAN could have missed a gap that needs such a distortion, or an order of the orbitals or charges.", "The ground state's Fermi level lies about 0.2 eV below a gap of about 2.7 eV, with 1 hole between them for every 15 atoms."]}, "run_times": {"this_property": ["Our DFT code, r²SCAN single point with Bader charges (15 atoms, 486 k-points, spin-polarised): 26 s on 16 vCPUs (AMD EPYC)."]}}